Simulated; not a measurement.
{"material": "amorphous SiO₂/largely crystalline HfO₂ with an oxide layer of 50% Ce and 50% Po", "family": "dipole layers between amorphous silica and largely crystalline hafnia", "design": {"dopant": "Ce", "codopant": "Po", "share": 50}, "added_cations_1e14_per_cm2": {"Ce": 3.63, "Po": 3.63}, "method": "Learned potentials made this structure. NEP89 quenched the two films, and PET-MAD relaxed them, and then, with every mass set to 25 u, melted the middle of the stack at 5000 K, held it at 3200 K for 4.5 ps, cooled it to 1400 K in 9 ps and then to 100 K, and relaxed it. r²SCAN at 500 eV (PAW, Γ point, dipole correction) then relaxed it for up to 12 steps, towards 0.12 eV/Å. Atoms tagged 0 stayed where the potentials put them, and those tagged 2 moved as one body. The undoped stacks' and crystalline oxides' values were calculated beforehand in the DFT code, with the same PAW files. A threshold shift is the vacuum step of a blank, which is the same stack with a layer of HfO₂, less this stack's.", "check_against_measurements": "This method missed its check: for six elements, differences between mean shifts were 0.32 V off, where 0.25 was allowed and predicting no change gives 0.44. That supports a large change's direction, and not its size. The other quantities are unchecked. No measured shift was compared for Ce. No measured shift was compared for Po.", "limits": "There is no silicon channel, gate metal or fixed charge, and the layer was put at the interface by hand. The potentials have no explicit long-range electrostatics. PET-MAD's energies favour large dipoles more than r²SCAN's do, so it probably exaggerates differences between layers. The slab's free faces can set its gap. The melt's height is fixed by an assumed volume for each oxide, which the added thickness mostly repeats.", "note": "This is one small glass. Its step scatters from glass to glass by 0.6 to 1.2 V, depending on the layer, so only the mean of many is a prediction. A state's shares are as the DFT code divides it among the atoms, and another division would give other shares.", "zero_of_the_shifts": "The blank only adds HfO₂ to HfO₂, which should shift nothing, yet its vacuum step lies 0.26 ± 0.05 V from that of the stack with no layer, for an unknown cause. So the zero of these shifts is unsure by about that much, and those from the blank were mostly more negative than the measured ones.", "threshold_shift_of_all_cells_V": {"mean": -0.741, "standard_error": 0.06, "cells": 122, "mean_from_the_stack_with_no_layer": -0.474}, "r2SCAN": {"vacuum_step_hafnia_less_silica_eV": 0.475, "slab_gap_eV": 0.725, "highest_filled_state_shares": {"O": 0.95, "Si": 0.0, "Hf": 0.05, "Ce": 0.0, "Po": 0.0}, "lowest_empty_state_shares": {"O": 0.04, "Si": 0.0, "Hf": 0.0, "Ce": 0.95, "Po": 0.0}, "threshold_shift_V": -1.844, "largest_force_left_eV_per_angstrom": 0.039, "dopants": {"Ce": {"effective_coordination_number": 5.31, "oxygen_bond_angstrom": 2.259, "share_of_its_oxygens_on_Si": 0.29, "share_of_its_oxygens_on_Hf": 0.62}, "Po": {"effective_coordination_number": 3.62, "oxygen_bond_angstrom": 2.089, "share_of_its_oxygens_on_Si": 0.73, "share_of_its_oxygens_on_Hf": 0.0}}, "Si_O_Si_bridges": 37, "oxygens_on_one_Si": 22, "O_O_bonds": 0}, "structure_from_the_learned_potentials": {"cell_angstrom": [10.5, 10.5, 30.0], "elements": "O O Si O O O O Si Si O O Si O O O Si O O Si Si Si O O Si O O O Si O O Si Si O O O O O Si Si O O O Si Si O O Si O O Si O O O O O O O O O Si O Si Si O O O O Si Si O O Si Hf O O O Hf Hf O O O Hf O Hf O Hf Hf O O Hf Hf O O O O Hf O O O O Hf Hf O Hf Hf O O O O O O O O O Hf Hf Hf Hf O O O O O Hf O O Hf O O O O Hf O O O Hf Hf O O O Hf O O O O O Ce O O O O O Ce O Po Ce Po O O Ce O O Po O O Po O O", "tags": "100010111010110001101101111100110011101101010001000101011110010100001000112212121111212222222122211212122112112211121222122111111112122211221221111111111111111111111111", "positions_angstrom": [[10.222, 6.235, 10.229], [0.514, 7.755, 8.233], [7.578, 5.099, 6.271], [5.448, 2.96, 7.625], [1.695, 1.172, 10.622], [6.96, 9.418, 6.054], [8.856, 10.322, 12.919], [0.112, 7.056, 11.589], [2.939, 0.38, 9.88], [1.35, 4.02, 5.687], [0.46, 7.375, 18.879], [0.034, 3.964, 6.671], [3.462, 5.34, 11.734], [9.509, 8.206, 11.644], [3.249, 5.728, 5.917], [6.077, 6.374, 8.525], [7.47, 6.648, 5.697], [0.23, 1.559, 12.884], [8.223, 3.836, 17.08], [3.808, 7.034, 6.681], [8.554, 3.004, 10.939], [1.655, 7.644, 11.547], [5.039, 7.69, 5.852], [4.365, 5.518, 15.253], [6.154, 9.037, 16.721], [3.178, 5.992, 14.289], [7.572, 2.11, 10.032], [4.428, 3.942, 11.546], [6.71, 7.757, 7.958], [0.316, 5.029, 7.863], [7.889, 0.642, 9.428], [0.853, 2.236, 11.512], [4.504, 6.445, 8.055], [2.979, 3.756, 7.758], [4.763, 9.169, 14.366], [3.79, 10.099, 11.01], [1.648, 3.543, 11.971], [4.164, 3.02, 8.582], [0.784, 3.97, 16.431], [7.877, 9.942, 10.498], [4.05, 3.232, 5.434], [2.163, 6.072, 9.29], [5.555, 2.891, 6.019], [7.252, 6.135, 15.29], [9.461, 0.794, 8.865], [3.743, 1.508, 8.991], [9.966, 0.881, 7.336], [10.103, 2.759, 10.6], [0.534, 10.145, 7.023], [2.902, 4.169, 6.167], [2.411, 9.718, 8.762], [5.976, 6.353, 10.145], [6.595, 4.036, 5.507], [5.656, 6.539, 15.147], [0.008, 2.388, 7.059], [0.104, 6.056, 12.84], [7.972, 7.562, 15.141], [7.578, 5.087, 14.07], [5.864, 4.386, 12.237], [0.559, 6.25, 8.874], [9.084, 4.483, 6.106], [8.276, 9.235, 11.888], [1.488, 8.949, 7.677], [4.522, 3.816, 9.942], [8.576, 0.774, 6.526], [6.12, 1.372, 5.844], [6.996, 5.216, 7.806], [7.029, 0.372, 6.78], [9.18, 1.353, 13.334], [2.605, 8.134, 6.791], [6.599, 0.377, 8.404], [6.583, 7.89, 6.334], [1.68, 2.208, 19.172], [2.897, 9.1, 20.882], [6.479, 5.598, 24.558], [1.56, 0.35, 22.752], [4.324, 3.882, 20.488], [2.671, 9.097, 23.034], [8.147, 2.25, 20.878], [9.337, 3.848, 22.553], [8.316, 2.493, 12.471], [1.554, 5.622, 19.087], [4.151, 2.643, 12.417], [9.601, 3.852, 20.483], [4.037, 2.1, 24.522], [1.725, 8.978, 19.069], [0.085, 0.347, 24.139], [4.09, 0.351, 22.558], [9.286, 2.1, 24.513], [2.674, 2.1, 23.042], [7.921, 5.597, 23.03], [9.284, 5.603, 24.509], [6.481, 9.093, 24.558], [7.056, 8.442, 12.604], [1.228, 2.098, 24.566], [5.336, 0.344, 24.143], [4.088, 3.847, 22.558], [3.017, 4.022, 18.95], [0.246, 9.086, 20.629], [6.807, 3.846, 22.751], [4.303, 7.403, 20.442], [5.334, 7.345, 24.136], [0.457, 3.802, 18.998], [5.335, 3.846, 24.144], [7.923, 2.097, 23.035], [5.472, 2.102, 20.666], [2.921, 5.591, 20.938], [1.558, 3.848, 22.752], [7.081, 2.722, 16.816], [5.605, 7.244, 18.735], [9.335, 7.347, 22.546], [6.807, 0.346, 22.748], [8.113, 5.503, 20.865], [1.756, 2.754, 16.989], [6.954, 2.108, 19.239], [0.082, 3.848, 24.141], [1.714, 4.988, 13.33], [2.671, 5.6, 23.036], [1.227, 5.6, 24.56], [9.339, 0.352, 22.551], [9.675, 3.611, 16.48], [4.085, 7.345, 22.552], [6.48, 2.094, 24.562], [4.335, 0.334, 20.251], [8.424, 0.534, 18.922], [0.9, 0.355, 18.937], [9.736, 0.323, 20.436], [2.912, 2.068, 20.869], [0.199, 2.089, 20.724], [2.102, 8.676, 16.947], [3.966, 5.478, 16.804], [0.082, 7.347, 24.133], [8.253, 9.116, 20.863], [1.554, 7.348, 22.741], [4.037, 9.096, 24.508], [7.921, 9.097, 23.028], [6.853, 5.664, 19.241], [5.498, 9.123, 20.627], [6.805, 7.347, 22.741], [1.229, 9.095, 24.558], [9.6, 7.38, 20.421], [9.286, 9.098, 24.503], [4.036, 5.6, 24.513], [3.615, 1.594, 18.464], [4.905, 4.018, 14.99], [1.139, 5.372, 17.106], [3.973, 8.137, 16.989], [8.198, 4.561, 10.778], [7.565, 5.339, 16.707], [5.882, 0.493, 18.823], [8.457, 1.57, 14.739], [4.793, 1.49, 15.151], [6.994, 9.149, 18.931], [5.461, 5.639, 20.697], [4.132, 0.468, 13.312], [4.06, 3.066, 17.1], [7.223, 5.877, 11.978], [5.703, 3.865, 18.836], [6.095, 0.729, 13.047], [6.483, 2.617, 14.319], [1.096, 4.009, 14.827], [8.197, 7.233, 18.94], [3.36, 7.078, 10.562], [0.162, 5.616, 20.67], [2.987, 7.147, 18.924], [6.808, 9.327, 14.761], [3.752, 9.556, 18.627], [8.277, 3.942, 18.746]]}, "structure_after_r2SCAN": {"cell_angstrom": [10.5, 10.5, 30.0], "elements": "O O Si O O O O Si Si O O Si O O O Si O O Si Si Si O O Si O O O Si O O Si Si O O O O O Si Si O O O Si Si O O Si O O Si O O O O O O O O O Si O Si Si O O O O Si Si O O Si Hf O O O Hf Hf O O O Hf O Hf O Hf Hf O O Hf Hf O O O O Hf O O O O Hf Hf O Hf Hf O O O O O O O O O Hf Hf Hf Hf O O O O O Hf O O Hf O O O O Hf O O O Hf Hf O O O Hf O O O O O Ce O O O O O Ce O Po Ce Po O O Ce O O Po O O Po O O", "tags": "100010111010110001101101111100110011101101010001000101011110010100001000112212121111212222222122211212122112112211121222122111111112122211221221111111111111111111111111", "positions_angstrom": [[10.218, 6.259, 10.219], [0.514, 7.755, 8.233], [7.578, 5.099, 6.271], [5.448, 2.96, 7.625], [1.666, 1.172, 10.62], [6.96, 9.418, 6.054], [8.715, 10.323, 12.925], [0.098, 7.146, 11.547], [2.913, 0.396, 9.871], [1.35, 4.02, 5.687], [0.108, 7.573, 18.824], [0.034, 3.964, 6.671], [3.382, 5.389, 11.654], [9.449, 8.242, 11.597], [3.249, 5.728, 5.917], [6.077, 6.374, 8.525], [7.47, 6.648, 5.697], [0.13, 1.506, 12.85], [7.962, 4.049, 17.03], [3.808, 7.034, 6.681], [8.517, 3.028, 10.937], [1.613, 7.786, 11.413], [5.039, 7.69, 5.852], [4.254, 5.649, 15.15], [5.855, 9.204, 16.601], [3.052, 6.086, 14.176], [7.553, 2.138, 9.997], [4.405, 4.034, 11.516], [6.71, 7.757, 7.958], [0.316, 5.029, 7.863], [7.884, 0.665, 9.426], [0.781, 2.215, 11.508], [4.504, 6.445, 8.055], [2.979, 3.756, 7.758], [4.615, 9.232, 14.103], [3.773, 10.124, 10.994], [1.552, 3.528, 11.977], [4.164, 3.02, 8.582], [0.532, 4.164, 16.407], [7.849, 9.966, 10.477], [4.05, 3.232, 5.434], [2.169, 6.099, 9.248], [5.555, 2.891, 6.019], [7.13, 6.292, 15.192], [9.461, 0.794, 8.865], [3.743, 1.508, 8.991], [9.966, 0.881, 7.336], [10.054, 2.734, 10.574], [0.534, 10.145, 7.023], [2.902, 4.169, 6.167], [2.411, 9.718, 8.762], [5.964, 6.384, 10.131], [6.595, 4.036, 5.507], [5.548, 6.623, 14.883], [0.008, 2.388, 7.059], [0.106, 6.161, 12.799], [7.81, 7.743, 15.121], [7.59, 5.244, 14.017], [5.798, 4.54, 12.234], [0.559, 6.25, 8.874], [9.084, 4.483, 6.106], [8.187, 9.236, 11.872], [1.488, 8.949, 7.677], [4.535, 3.852, 9.913], [8.576, 0.774, 6.526], [6.12, 1.372, 5.844], [6.996, 5.216, 7.806], [7.029, 0.372, 6.78], [9.072, 1.352, 13.328], [2.605, 8.134, 6.791], [6.599, 0.377, 8.404], [6.583, 7.89, 6.334], [1.316, 2.424, 19.133], [2.538, 9.336, 20.8], [6.097, 5.831, 24.497], [1.178, 0.583, 22.691], [3.974, 4.1, 20.454], [2.289, 9.33, 22.973], [7.801, 2.479, 20.832], [8.955, 4.082, 22.492], [8.262, 2.522, 12.463], [1.213, 5.844, 19.086], [4.058, 2.753, 12.372], [9.255, 4.081, 20.446], [3.654, 2.333, 24.461], [1.356, 9.2, 18.991], [-0.298, 0.58, 24.078], [3.708, 0.584, 22.497], [8.903, 2.333, 24.452], [2.292, 2.333, 22.982], [7.539, 5.831, 22.969], [8.902, 5.836, 24.448], [6.098, 9.326, 24.497], [6.976, 8.384, 12.492], [0.846, 2.331, 24.505], [4.953, 0.578, 24.082], [3.705, 4.08, 22.498], [2.699, 4.242, 18.879], [-0.109, 9.305, 20.56], [6.424, 4.079, 22.69], [3.949, 7.649, 20.392], [4.952, 7.578, 24.075], [0.109, 4.045, 18.936], [4.953, 4.079, 24.083], [7.54, 2.33, 22.974], [5.122, 2.327, 20.624], [2.549, 5.802, 20.857], [1.175, 4.081, 22.691], [6.86, 2.93, 16.647], [5.262, 7.48, 18.692], [8.952, 7.58, 22.486], [6.425, 0.58, 22.687], [7.745, 5.713, 20.785], [1.438, 2.913, 16.97], [6.616, 2.312, 19.231], [-0.3, 4.081, 24.08], [1.62, 5.0, 13.308], [2.289, 5.833, 22.975], [0.844, 5.834, 24.499], [8.956, 0.585, 22.49], [9.412, 3.87, 16.413], [3.703, 7.578, 22.491], [6.097, 2.327, 24.501], [3.98, 0.552, 20.203], [8.08, 0.771, 18.874], [0.547, 0.579, 18.875], [9.383, 0.544, 20.399], [2.555, 2.314, 20.801], [-0.153, 2.319, 20.664], [1.733, 8.903, 16.892], [3.855, 5.75, 16.698], [-0.3, 7.58, 24.072], [7.903, 9.346, 20.787], [1.172, 7.581, 22.68], [3.655, 9.329, 24.447], [7.539, 9.33, 22.967], [6.495, 5.894, 19.178], [5.148, 9.357, 20.579], [6.423, 7.58, 22.68], [0.846, 9.328, 24.497], [9.239, 7.602, 20.371], [8.904, 9.332, 24.442], [3.653, 5.834, 24.452], [3.266, 1.797, 18.428], [4.69, 4.102, 14.958], [0.963, 5.562, 17.036], [3.596, 8.295, 16.958], [8.181, 4.583, 10.792], [7.308, 5.534, 16.639], [5.53, 0.731, 18.752], [8.351, 1.578, 14.732], [4.739, 1.486, 15.05], [6.647, 9.378, 18.892], [5.096, 5.854, 20.615], [4.074, 0.553, 13.155], [3.754, 3.299, 17.116], [7.226, 5.941, 11.957], [5.368, 4.045, 18.742], [6.012, 0.853, 12.873], [6.355, 2.668, 14.356], [0.888, 4.12, 14.801], [7.845, 7.441, 18.878], [3.311, 7.108, 10.531], [-0.197, 5.841, 20.642], [2.634, 7.363, 18.864], [6.588, 9.423, 14.756], [3.423, 9.749, 18.563], [7.941, 4.124, 18.676]]}, "run_times": ["melt and quench of 2 cells with the learned potential PET-MAD, 64 runs (168 atoms): 2,161 to 6,933 s each on 4 vCPUs (AMD EPYC, Intel Xeon).", "r²SCAN relaxation, 127 runs (168 atoms): 713 to 6,654 s each on 16 vCPUs (AMD EPYC, Intel Xeon).", "HSE06 single point, 4 runs (168 atoms): 959 to 1,657 s each on 16 vCPUs (AMD EPYC, Intel Xeon).", "r²SCAN relaxation, with no result as it passed its time limit: 21,604 s on 16 vCPUs (Intel Xeon)."]}